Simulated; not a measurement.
{"formula": "K2BaGeSe4", "space_group": "I-42m", "property": "electric field gradients and quadrupole couplings", "method": {"name": "r²SCAN+rVV10", "program": "dft", "known_error": "In our tests on 74 crystals, 83 quadrupole couplings of various elements lay typically 10% from the measured ones, and within 25% four times in five, though small ones can be far off."}, "notes": ["The gradients are for atoms at rest. Vzz is the tensor's principal value of largest size. A coupling is the size of eQVzz/h, for the isotope's tabulated quadrupole moment Q (Stone, IAEA, INDC(NDS)-0833, 2021).", "The remaining notes are on the crystal's structure and ground state.", "The gap in r²SCAN+rVV10 is typically 20 to 30% too narrow, by our tests."], "structure": {"cell": {"a": 7.823, "c": 7.757}, "sites": [["K", "4c", 0, 0.5, 0], ["Ba", "2a", 0, 0, 0], ["Ge", "2b", 0, 0, 0.5], ["Se", "8i", 0.1777, 0.1777, 0.3237]], "relaxed_in": "r²SCAN+rVV10", "starting_structure": "a calculated one, made by putting other elements into a structure from the Materials Project or the Crystallography Open Database and relaxing it with the learned potential PET-OMat"}, "values": {"sites": {"K": {"Vzz_1e21_V_per_m2": -3.03, "asymmetry": 0.34, "Vzz_axis": "at right angles to c", "isotope": "39K", "quadrupole_coupling_size_MHz": 4.42, "highest_NQR_line_MHz": 2.25}, "Ba": {"Vzz_1e21_V_per_m2": -15.1, "asymmetry": 0.0, "isotope": "137Ba", "quadrupole_coupling_size_MHz": 86.1, "highest_NQR_line_MHz": 43.1}, "Ge": {"Vzz_1e21_V_per_m2": 0.38, "asymmetry": 0.0, "isotope": "73Ge", "quadrupole_coupling_size_MHz": 1.8, "highest_NQR_line_MHz": 0.3}, "Se": {"Vzz_1e21_V_per_m2": 36.4, "asymmetry": 0.12}}}, "ground_state": {"method": "r²SCAN+rVV10", "program": "dft", "energy_above_hull_meV_per_atom": 28, "magnetic_order": "none"}, "run_times": {"this_property": ["r²SCAN+rVV10 single point with electric field gradients (8 atoms, 192 k-points): 33 s on 4 vCPUs (Intel Xeon)."]}}